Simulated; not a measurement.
{"formula": "Y2InPb3", "space_group": "Cmmm", "property": "Bader charges", "method": {"name": "r²SCAN, with Bader's analysis of the density", "program": "our DFT code", "known_error": "In our tests on over 100 crystals, our DFT code's and VASP's mean charges of an element differed by 0.01 e in the median, and by about 0.3 e at most, in perchlorates, where our DFT code's match a calculation with all the electrons."}, "notes": ["Sites are numbered by element in the order of the structure's list, and are given only where an element's atoms differ by 0.05 e or more.", "A Bader charge is not an oxidation state: in a salt it's usually smaller, and in an alloy it also counts how the atoms share the space.", "Our own script averages the atoms' charges, and gives any maximum of the density on a bond between two like atoms of a non-metal or metalloid to those atoms.", "Electrons between the atoms, as in an electride, count as an atom's unless the density has a maximum there.", "The values leave out spin–orbit coupling."], "structure": {"cell": {"a": 4.518, "b": 15.781, "c": 4.636}, "sites": [["Y", "4i", 0, 0.3517, 0], ["In", "2c", 0.5, 0, 0.5], ["Pb", "2a", 0, 0, 0], ["Pb", "4j", 0, 0.1759, 0.5]], "relaxed_in": "r²SCAN", "starting_structure": "a calculated one from the Alexandria database"}, "values": {"mean_charges_e": {"Y": 1.51, "In": -0.39, "Pb": -0.88}, "charges_of_unlike_sites_e": {"Pb1": -0.7, "Pb2": -0.97}, "mean_basin_volumes_Å3": {"Y": 18.2, "In": 27.7, "Pb": 33.7}}, "ground_state": {"method": "r²SCAN", "program": "our DFT code", "energy_above_hull_meV_per_atom": 10, "magnetic_order": "none"}, "run_times": {"this_property": ["Our DFT code, r²SCAN single point with Bader charges (6 atoms, 576 k-points): 28 s on 4 vCPUs (Intel Xeon)."]}}